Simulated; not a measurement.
{"fragment": "AlH(N(CH3)3)", "formula": "AlC3H10N", "face": "θ-CuAl₂(001)", "about": "Part of a network of reactions for the thermal atomic layer deposition of CuAl2 on itself. The slab was cut from the crystal at rev-vdW-DF2's lattice (a = 6.044, c = 4.870 Å), and is 7.1 Å thick, with its lowest 55% of atoms held and Al outermost. In rev-vdW-DF2 it had the lowest surface energy of 29 endings of 9 low-index faces that aren't polar, each in its smallest cell, at chemical potentials midway between those of the film's equilibria with its two neighbouring solids. In rev-vdW-DF2's tests of this slab with Cl, CO and an adatom, a finer k-mesh than the energies' moved an energy of adsorption by up to 0.07 eV (5.8%), a wider cell (where the site was the same) by 0.02 eV (1.8%), and more held layers by 0.10 eV (8.0%), where the percentages are of those energies' mean size. The film is taken to be this form of the crystal, though it may grow in another, or be amorphous.", "method": "Plane-wave PAW DFT. rev-vdW-DF2 made the structures and vibrations, from starts that learned potentials proposed, and r²SCAN+rVV10, optB88-vdW and RPBE are single points on those structures. optB88-vdW is close kin to rev-vdW-DF2, so their agreement shows little, and RPBE has no dispersion, so it binds large fragments too weakly. A star marks what is adsorbed. Each fragment is alone in its cell on a clean face, where a film that grows is crowded and rough. Energies are electronic, with no zero-point energy unless they say so. The slab is Al64Cu24, with its lowest 48 atoms held, in a cell of 1.46 nm² by 25 Å, with a dipole correction. Its k-mesh is 3×3 for structures and 3×3 for energies, which are extrapolated from a Gaussian smearing of 0.2 eV. Each energy had a search for lower electronic states. rev-vdW-DF2's also tested for a magnet, and the other methods have spin only where it found one. Free molecules and solids were relaxed in rev-vdW-DF2 too, in cells and meshes of their own, and each method has one cutoff for them and the slab. Atoms count as bonded within 1.22 times the sum of their covalent radii plus 0.1 Å, and hollows of different stacking aren't told apart. Wavenumbers are with the slab held still, so by the reduced mass the stretch of a bond to one of its atoms is too low, by up to about half where that atom is much the lighter.", "search": "The learned potential PET-MAD relaxed 112 starts, which were made by docking it at random sites. It then tried 96 changes to the lowest. Another learned potential relaxed 144 more starts. DFT relaxed 5 of the proposed structures.", "known_errors": ["Against 9 binding energies of H, O and small molecules on Ru, Rh and Ir, derived from measurements, the mean absolute error was 0.33 eV (29% of the mean size) in rev-vdW-DF2, 0.49 (43%) in r²SCAN+rVV10, 0.33 (29%) in optB88-vdW and 0.29 (25%) in RPBE. In rev-vdW-DF2, all of them were too strong. RPBE's error is mostly that of NH₃ and two alkanes, which it binds too weakly or not at all. In rev-vdW-DF2, 7 differences between them of over 0.2 eV (0.61 on average) were 25% off, and 100% had the right sign. So rev-vdW-DF2 missed our pass mark (0.2 eV and 25%, with differences under 50% off and 85% right in sign). Trends between faces are barely tested. No measured case had a halogen, a precursor or a large ligand, or was on Mo or a compound.", "In all 26 whole reactions that were checked against tabulated enthalpies (of metal halides, carbonyls and RuO₄), all four methods put the way from the gaseous precursor to the film too far uphill, by a mean 1.6 to 1.9 eV a molecule (47% to 57% of the mean size). Their spread doesn't show this error, and how it's shared among the steps is unknown.", "A random 75 early fragments were searched again, about three times as hard and from another seed. In rev-vdW-DF2 that found a state over 0.1 eV lower (3% of a mean formation energy) in 6 of them, by at most 0.8 eV. The larger ones among them had had about 50 to 65 starts on PET-MAD, where later ones have 112."], "first_starts_that_became_something_else_on_PET-MAD": {"Al(N(CH3)3)* + H*": 3}, "formation_energy_eV": {"reaction": "Al(solid) + 3 CH4(g) + NH3(g) → AlH(N(CH3)3)* + 2.5 H2(g)", "rev-vdW-DF2": 1.64, "r²SCAN+rVV10": 1.89, "optB88-vdW": 1.5, "RPBE": 2.83, "range": "1.33 eV, 68% of their mean size (0.39 eV without RPBE)", "signs": "agree"}, "in_rev-vdW-DF2": {"bonded": "Al to 4 Al and 1 Cu; H to 1 Al", "bonds_to_the_slab_Å": {"Al1–Cu(s)": [2.61], "Al1–Al(s)": [2.67, 2.68, 2.7, 2.74], "H15–Al(s)": [1.76]}, "own_bonds_Å": {"Al1–N6": 2.12, "C2–N6": 1.48, "N6–C7": 1.48, "N6–C11": 1.48, "Al1–H15": 1.78}, "bader_charge_e": -0.01, "bader_charges_e": {"Al1": 0.89, "C2": 0.29, "N6": -1.13, "C7": 0.29, "C11": 0.29}, "work_function_eV": {"clean": 4.06, "with_it": 2.99}, "d_band_centre_of_the_bonded_atoms_when_clean_eV": -3.8, "largest_move_of_a_slab_atom_Å": 0.31, "wavenumbers_cm-1": "31 37 49 108 147 160 227 234 256 280 284 316 410 413 464 538 792 987 988 1035 1074 1075 1110 1204 1231 1232 1269 1386 1387 1421 1426 1430 1431 1448 1449 1460 2917 2917 2922 3003 3004 3006 3033 3036 3038", "poses_and_their_eV_above_it_on_the_structures_mesh": [["Al to 4 Al and 1 Cu; H to 1 Al", 0.0], ["Al to 3 Al; H to 1 Al", 0.03]], "structure_Å": "Al1 0.00 0.00 1.59; C2 1.00 1.11 4.13; H3 1.05 1.17 5.23; H4 2.00 0.90 3.73; H5 0.66 2.08 3.73; N6 0.06 0.05 3.71; C7 0.52 -1.26 4.21; H8 0.57 -1.25 5.32; H9 -0.17 -2.04 3.88; H10 1.52 -1.48 3.80; C11 -1.30 0.34 4.22; H12 -1.64 1.31 3.82; H13 -1.30 0.38 5.32; H14 -1.99 -0.44 3.88; H15 -1.06 -1.42 1.75; Cu(s) 0.00 -0.06 -1.02; Al(s) 1.03 2.05 0.17; Al(s) 2.04 -1.09 0.25; Al(s) -2.02 1.08 0.20; Al(s) -0.94 -2.14 0.15"}, "run_times": ["a search for a fragment's poses with the learned potential PET-MAD (103 atoms): 548 s on 16 vCPUs (AMD EPYC).", "relaxations with a learned potential, and not DFT (103 atoms): 27 s on one shared H100.", "rev-vdW-DF2 relaxation of a slab, 6 runs (88 to 103 atoms): 45 to 604 s each on 16 vCPUs (AMD EPYC).", "rev-vdW-DF2 single point on a slab, with a search for lower electronic states, 4 runs (88 to 103 atoms): 29 to 396 s each on 16 vCPUs (AMD EPYC).", "r²SCAN+rVV10 single point on a slab, with a search for lower electronic states, 2 runs (88 to 103 atoms): 112 to 230 s each on 16 vCPUs (AMD EPYC).", "optB88-vdW single point on a slab, with a search for lower electronic states, 2 runs (88 to 103 atoms): 32 to 70 s each on 16 vCPUs (AMD EPYC).", "RPBE single point on a slab, with a search for lower electronic states, 2 runs (88 to 103 atoms): 34 to 61 s each on 16 vCPUs (AMD EPYC).", "rev-vdW-DF2 force constants of an adsorbate by finite differences in the DFT code, 3 runs (103 atoms): 825 to 883 s each on 16 vCPUs (AMD EPYC)."]}